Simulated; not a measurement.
{"formula": "CuInO2", "space_group": "R-3m", "property": "the optical frequencies, with the atoms that move in each", "method": {"name": "lattice dynamics at Γ, starting from the crystal as relaxed in HSE06+D3", "program": "our DFT code", "run_in": "HSE06+D3", "as_run": ["Our DFT code calculated the vibrations at Γ by perturbation theory in HSE06+D3, for the relaxed crystal."], "in_general": "The harmonic frequencies at the zone centre of the primitive cell are calculated in the ground state's own method and magnetic order, for a metal or an insulator. They leave out the longitudinal shift, anharmonicity and the rest of the zone, so they can't show that a crystal is stable. Against 15 or more crystals' measurements, r²SCAN's and HSE06's highest frequency was typically 2 or 3% off, more if soft. Our DFT code gives the force constants, or VASP the forces on displaced atoms, from which our own scripts take them. The scripts impose the crystal's symmetry and the acoustic sum rule, and find the modes."}, "notes": ["Our DFT code calculated the vibrations at Γ by perturbation theory in HSE06+D3, for the relaxed crystal."], "values": {"lowest_optical_vibration_at_Γ_in_cm⁻¹": 126, "highest_vibration_at_Γ_without_the_longitudinal_shift_in_cm⁻¹": 696}, "structure": {"cell": {"a": 3.273, "c": 17.288}, "sites": [["Cu", "3a", 0, 0, 0], ["In", "3b", 0, 0, 0.5], ["O", "6c", 0, 0, 0.1057]], "relaxed_in": "HSE06+D3", "starting_structure": "a measured one from the Crystallography Open Database"}, "notes_on_the_results": {"notes": ["Optical vibrations at Γ in cm⁻¹, each with the element that has the largest share of its kinetic energy: 126 (×2, 69% Cu), 283 (49% Cu), 355 (×2, 100% O), 388 (×2, 83% O), 635 (78% O), 696 (100% O). In a polar crystal these are the transverse frequencies.", "Each element's frequency in cm⁻¹, if one of its atoms moved in every primitive cell, all in step, with the other atoms held, as a root mean square over sites and directions: Cu 223, In 181 and O 467. That leaves out the forces between an atom and its own copies, the nearest 3.3 Å away, so an atom that moved alone could be far faster. The root mean square of all the frequencies at Γ, with the three acoustic ones as zero, is 360 cm⁻¹."]}, "run_times": {"this_calculation": ["Our DFT code, HSE06+D3 DFPT Γ-point phonons with their ground state (4 atoms, 500 k-points): 9.6 min on 16 vCPUs (AMD EPYC)."]}}